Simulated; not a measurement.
{"material": "YS on ZnO(10-10)", "family": "contacts to zinc oxide and gallium oxide", "design": {"semiconductor": "ZnO", "face": "(10-10)", "contact": "YS"}, "name": "YS on ZnO(10-10)", "semiconductor": "ZnO", "semiconductor_face": "(10-10)", "contact": "YS", "contact_structure": "relaxed from COD 1539528", "contact_space_group": "Fm-3m", "spin": "none, so any magnetic order is left out", "terminating_element": null, "segregated_element": null, "method": "Periodic cells of alternating semiconductor and contact, each with two interfaces and its own orientation of the contact, which takes the strain. The learned potential PET-MAD chose each cell's endings and arrangement. Our DFT code then relaxed all but the semiconductor's middle in r²SCAN (PAW, 480 eV). A barrier joins r²SCAN's Fermi level to the bulk's HSE06 band edges through the electrostatic potential in that middle, with spin–orbit coupling in the valence edge. It and the interface energy are means of the cell's two interfaces. The interface energy is against the bulk semiconductor and the strained contact, whose strain energy is the learned potential's, at the chemical potentials given, which are in the middle of any range that is left free, and against the pure element for any added atoms. That with no reservoir has each cell at the potentials that favour it least, of those that the two crystals allow. A relaxation has settled once its forces are under 0.12 eV/Å and the next step promises under 0.03 eV, or once they are under 0.35 eV/Å and two steps have gained under 0.03 eV.", "check_against_measurements": {"summary": "This method failed its comparison with measurements on such contacts. Against published electron barriers of 28 contacts on ZnO and β-Ga₂O₃, it was 0.57 eV off (root mean square), and 0.28 eV too low on average. The difference between two contacts was 0.75 eV off, which is worse than the 0.25 eV of predicting none, as it makes barriers vary with the metal far more than measured ones do. Compounds and interface energies are unchecked. That comparison came before the search was made to favour stoichiometric faces, and a rerun of most of its cases was still worse than predicting none. The calculated gaps of ZnO and β-Ga₂O₃ are only 2.50 and 4.19 eV, against a measured 3.35 (as quoted in Allen's thesis, University of Canterbury, 2008) and 4.88 (as quoted by Mock et al., Physical Review B 96, 245205, 2017), so hole barriers are probably too low. So these values are this method's, and aren't known to be a real contact's.", "properties": {}}, "notes": ["every interface is clean and at 0 K; the search lets the outer 3 to 4 Å of each crystal mix, which for a reactive metal can take up most or all of the contact, as that may be only 11 Å thick", "the search is short and can miss the lowest arrangement, and the barriers have no image lowering or band bending", "the k-mesh is shifted to leave out the zone's centre, so states at a band's very edge aren't sampled; a negative barrier means that the Fermi level lies in the band, and its size is rough", "VASP supplied the band edges' small steps from the k-mesh to the true extrema, and the spin–orbit shift", "in choosing the cells, any more or less O than a stoichiometric face has was priced at whichever end of the semiconductor's range of chemical potentials favours it least"], "caution": "Some of these results are doubtful; see the notes after them.", "electron_barrier_eV": -0.26, "hole_barrier_eV": 2.75, "hse06_band_gap_eV": 2.5, "interface_energy_J_per_m2": -2.76, "interface_energy_with_no_reservoir_J_per_m2": -0.5, "values_are": "means over the cells", "cells_without_a_result": 0, "barrier_standard_error_eV": 0.19, "barrier_standard_error_is": "from the 0.27 eV by which such a contact's cells usually scatter", "chemical_potentials_against_the_elements_eV": {"Zn": -1.64, "O": -1.64, "Y": -2.28, "S": -2.28}, "cells": [{"contact_face": "(311)", "contact_strains_percent": [-4.3, -6.9], "area_angstrom2": 67.7, "formula": "O67S21Y23Zn59", "electron_barrier_eV": -0.34, "hole_barrier_eV": 2.84, "interface_energy_J_per_m2": -3.15, "k_mesh": [4, 4, 1], "largest_force_eV_per_angstrom": 0.069, "relaxation_settled": true, "thickest_mixed_layer_angstrom": 1.8, "contact_atoms": 44, "contact_atoms_over_3.6_angstrom_from_the_semiconductors": 23, "structure_from_the_learned_potential": {"lattice_angstrom": [[-6.478, 0.0, 0.0], [-3.239, -10.451, 0.0], [0.477, 3.831, 36.385]], "species": ["S", "S", "S", "Y", "S", "S", "S", "Y", "Y", "O", "O", "Y", "Y", "O", "Zn", "O", "O", "O", "Zn", "O", "Zn", "Zn", "O", "O", "Zn", "Zn", "O", "Zn", "O", "O", "O", "Zn", "Zn", "O", "Zn", "O", "O", "O", "Zn", "O", "Zn", "Zn", "Zn", "Zn", "O", "Zn", "O", "Zn", "O", "Zn", "O", "Zn", "O", "Zn", "O", "Zn", "O", "Zn", "O", "Zn", "O", "Zn", "O", "Zn", "O", "Zn", "O", "Zn", "O", "Zn", "O", "Zn", "O", "Zn", "O", "Zn", "O", "Zn", "O", "Zn", "O", "Zn", "O", "Zn", "O", "Zn", "O", "Zn", "O", "Zn", "O", "Zn", "O", "Zn", "O", "Zn", "O", "Zn", "O", "Zn", "O", "Zn", "O", "Zn", "O", "Zn", "O", "Zn", "Zn", "Zn", "Zn", "O", "O", "O", "O", "Zn", "O", "Zn", "O", "Zn", "O", "Zn", "O", "O", "Zn", "Zn", "Zn", "O", "O", "O", "Y", "Zn", "O", "O", "O", "Y", "O", "Y", "Zn", "O", "Y", "Y", "S", "S", "S", "Y", "S", "S", "S", "Y", "Y", "Y", "S", "S", "S", "Y", "Y", "Y", "S", "S", "S", "Y", "Y", "Y", "S", "S", "S", "Y", "Y", "Y"], "cartesian_positions_angstrom": [[-2.228, -5.354, -15.19], [-3.27, -2.074, -14.777], [-7.642, -8.746, -14.739], [-5.448, -9.978, -13.789], [-4.47, -7.459, -13.458], [-6.671, -4.572, -12.534], [-0.011, -0.922, -13.074], [-8.53, -6.512, -12.731], [-2.14, -2.681, -12.263], [-2.939, -0.456, -11.986], [-3.362, -4.616, -12.413], [-4.776, -5.088, -10.634], [-4.859, -0.375, -10.817], [-8.194, -7.249, -10.593], [-1.769, -0.151, -10.272], [-4.744, -2.441, -10.285], [-1.601, -2.17, -10.207], [-4.911, -7.168, -10.22], [-1.483, -5.51, -9.779], [-3.311, -9.951, -9.573], [-3.33, -7.946, -9.454], [-6.481, -7.924, -9.43], [-6.403, -4.666, -9.18], [-6.632, -9.895, -9.386], [-6.452, -2.71, -9.259], [-3.162, -2.736, -9.123], [-3.11, -4.701, -9.24], [-0.02, -0.014, -7.532], [-3.228, -7.311, -7.582], [-6.526, -7.287, -7.556], [-6.461, -1.993, -7.474], [-6.433, -5.331, -7.29], [-6.517, -10.458, -7.445], [-3.221, -1.986, -7.391], [-3.23, -5.35, -7.331], [-4.866, -9.848, -6.604], [-8.148, -9.863, -6.572], [-1.605, -4.627, -6.516], [-4.871, -7.874, -6.581], [-4.82, -4.616, -6.5], [-8.118, -7.893, -6.539], [-4.861, -2.632, -6.481], [-1.583, -2.644, -6.478], [-1.62, -5.242, -4.615], [-8.099, -7.219, -4.708], [-4.856, -5.25, -4.603], [-4.859, -7.226, -4.732], [-8.102, -10.444, -4.65], [-4.859, -1.97, -4.666], [-4.856, -10.432, -4.668], [-1.615, -1.962, -4.669], [-3.239, -7.831, -3.74], [-3.239, -9.811, -3.74], [-6.478, -7.831, -3.74], [-6.478, -9.811, -3.74], [-6.478, -2.605, -3.74], [-6.478, -4.585, -3.74], [-3.239, -2.605, -3.74], [-3.239, -4.585, -3.74], [-6.478, -5.218, -1.87], [-6.478, -7.198, -1.87], [-3.239, -5.218, -1.87], [-3.239, -7.198, -1.87], [-6.478, -10.444, -1.87], [-3.239, -1.973, -1.87], [-3.239, -10.444, -1.87], [-6.478, -1.973, -1.87], [-8.097, -7.831, -0.935], [-8.097, -9.811, -0.935], [-4.858, -7.831, -0.935], [-4.858, -9.811, -0.935], [-4.858, -2.605, -0.935], [-4.858, -4.585, -0.935], [-1.619, -2.605, -0.935], [-1.619, -4.585, -0.935], [-4.858, -5.218, 0.935], [-4.858, -7.198, 0.935], [-1.619, -5.218, 0.935], [-8.097, -7.198, 0.935], [-4.858, -10.444, 0.935], [-1.619, -1.973, 0.935], [-8.097, -10.444, 0.935], [-4.858, -1.973, 0.935], [-6.478, -7.831, 1.87], [-6.478, -9.811, 1.87], [-3.239, -7.831, 1.87], [-3.239, -9.811, 1.87], [-3.239, -2.605, 1.87], [-3.239, -4.585, 1.87], [-6.478, -2.605, 1.87], [-6.478, -4.585, 1.87], [-3.239, -5.218, 3.74], [-3.239, -7.198, 3.74], [-6.478, -5.218, 3.74], [-6.478, -7.198, 3.74], [-3.239, -10.444, 3.74], [-6.478, -1.973, 3.74], [-6.478, -10.444, 3.74], [-3.239, -1.973, 3.74], [-4.862, -7.824, 4.674], [-4.856, -9.805, 4.679], [-8.095, -7.821, 4.665], [-8.098, -9.798, 4.647], [-1.615, -2.621, 4.602], [-1.618, -4.6, 4.711], [-4.862, -2.635, 4.615], [-4.864, -4.613, 4.734], [-4.842, -0.038, 6.445], [-8.103, -5.263, 6.534], [-1.608, 0.001, 6.514], [-4.889, -5.262, 6.574], [-1.555, -1.986, 6.478], [-4.849, -2.023, 6.515], [-8.108, -7.224, 6.592], [-4.896, -7.232, 6.608], [-3.177, -2.693, 7.282], [-6.497, -9.779, 7.394], [-6.471, -2.678, 7.386], [-3.191, -9.842, 7.434], [-3.252, -7.853, 7.493], [-3.241, -4.666, 7.534], [-6.515, -7.813, 7.56], [-6.518, -4.676, 7.635], [-3.061, -1.979, 9.072], [-3.362, -0.027, 9.161], [-6.277, -0.087, 9.203], [-3.246, -5.285, 9.374], [-6.387, -2.168, 9.33], [-3.327, -7.262, 9.4], [-6.574, -7.338, 9.604], [-6.677, -5.138, 9.79], [-4.63, -2.579, 9.975], [-4.824, -10.225, 9.997], [-4.731, -4.525, 10.405], [-8.052, -10.176, 10.467], [-4.82, -8.192, 10.678], [-2.011, -4.341, 10.711], [-1.597, -1.949, 10.781], [-8.245, -7.927, 10.888], [-3.583, -2.114, 11.695], [-3.707, -4.189, 12.39], [-4.8, -0.576, 12.577], [-5.236, -6.485, 12.852], [-6.267, -2.908, 12.791], [-4.181, -10.054, 12.876], [-3.051, -7.775, 13.738], [-2.056, -5.47, 14.552], [-7.4, -9.114, 14.577], [-3.147, -2.129, 14.619], [-6.294, -6.786, 15.414], [-7.255, -3.259, 15.248], [-5.173, -10.32, 15.379], [-6.175, -1.048, 16.253], [-4.112, -8.052, 16.316], [-5.185, -4.579, 16.35], [-8.358, -9.251, 17.219], [-2.973, -5.83, 17.249], [-4.02, -2.35, 17.167], [-1.77, -3.562, 17.928], [-2.915, -0.084, 17.964], [-7.208, -7.052, 18.124], [-0.703, -1.298, 18.806], [-5.019, -8.371, 18.988], [-6.111, -4.797, 18.991], [-3.966, -6.12, 19.901], [-4.98, -2.44, 19.747], [-9.19, -9.624, 19.865], [-2.837, -3.806, 20.45], [-4.161, -0.77, 22.03], [-8.216, -7.342, 20.789]]}, "structure_relaxed_in_r2scan": {"lattice_angstrom": [[-6.478, 0.0, 0.0], [-3.239, -10.451, 0.0], [0.445, 3.807, 36.336]], "species": ["S", "S", "S", "Y", "S", "S", "S", "Y", "Y", "O", "O", "Y", "Y", "O", "Zn", "O", "O", "O", "Zn", "O", "Zn", "Zn", "O", "O", "Zn", "Zn", "O", "Zn", "O", "O", "O", "Zn", "Zn", "O", "Zn", "O", "O", "O", "Zn", "O", "Zn", "Zn", "Zn", "Zn", "O", "Zn", "O", "Zn", "O", "Zn", "O", "Zn", "O", "Zn", "O", "Zn", "O", "Zn", "O", "Zn", "O", "Zn", "O", "Zn", "O", "Zn", "O", "Zn", "O", "Zn", "O", "Zn", "O", "Zn", "O", "Zn", "O", "Zn", "O", "Zn", "O", "Zn", "O", "Zn", "O", "Zn", "O", "Zn", "O", "Zn", "O", "Zn", "O", "Zn", "O", "Zn", "O", "Zn", "O", "Zn", "O", "Zn", "O", "Zn", "O", "Zn", "O", "Zn", "Zn", "Zn", "Zn", "O", "O", "O", "O", "Zn", "O", "Zn", "O", "Zn", "O", "Zn", "O", "O", "Zn", "Zn", "Zn", "O", "O", "O", "Y", "Zn", "O", "O", "O", "Y", "O", "Y", "Zn", "O", "Y", "Y", "S", "S", "S", "Y", "S", "S", "S", "Y", "Y", "Y", "S", "S", "S", "Y", "Y", "Y", "S", "S", "S", "Y", "Y", "Y", "S", "S", "S", "Y", "Y", "Y"], "cartesian_positions_angstrom": [[-2.24, -5.331, -15.168], [-3.277, -2.063, -14.776], [-7.664, -8.736, -14.717], [-5.452, -9.969, -13.82], [-4.478, -7.449, -13.437], [-6.686, -4.568, -12.483], [-0.011, -0.935, -13.076], [-8.523, -6.53, -12.761], [-2.149, -2.668, -12.292], [-2.929, -0.43, -11.994], [-3.374, -4.611, -12.407], [-4.767, -5.094, -10.636], [-4.866, -0.356, -10.859], [-8.181, -7.235, -10.602], [-1.768, -0.139, -10.314], [-4.748, -2.405, -10.282], [-1.611, -2.159, -10.226], [-4.906, -7.163, -10.193], [-1.466, -5.469, -9.841], [-3.311, -9.949, -9.583], [-3.31, -7.944, -9.469], [-6.49, -7.927, -9.445], [-6.39, -4.656, -9.181], [-6.63, -9.897, -9.401], [-6.458, -2.701, -9.281], [-3.163, -2.72, -9.137], [-3.094, -4.687, -9.25], [-0.023, -0.01, -7.561], [-3.226, -7.309, -7.58], [-6.53, -7.286, -7.555], [-6.463, -1.989, -7.479], [-6.428, -5.328, -7.312], [-6.52, -10.451, -7.475], [-3.223, -1.981, -7.389], [-3.225, -5.344, -7.357], [-4.867, -9.847, -6.608], [-8.151, -9.863, -6.576], [-1.6, -4.623, -6.518], [-4.872, -7.871, -6.593], [-4.815, -4.613, -6.502], [-8.118, -7.892, -6.543], [-4.864, -2.627, -6.492], [-1.584, -2.638, -6.488], [-1.62, -5.24, -4.629], [-8.099, -7.218, -4.701], [-4.855, -5.249, -4.618], [-4.86, -7.227, -4.728], [-8.102, -10.444, -4.665], [-4.86, -1.971, -4.66], [-4.856, -10.431, -4.685], [-1.615, -1.962, -4.663], [-3.239, -7.831, -3.74], [-3.239, -9.811, -3.74], [-6.478, -7.831, -3.74], [-6.478, -9.811, -3.74], [-6.478, -2.605, -3.74], [-6.478, -4.585, -3.74], [-3.239, -2.605, -3.74], [-3.239, -4.585, -3.74], [-6.478, -5.218, -1.87], [-6.478, -7.198, -1.87], [-3.239, -5.218, -1.87], [-3.239, -7.198, -1.87], [-6.478, -10.444, -1.87], [-3.239, -1.973, -1.87], [-3.239, -10.444, -1.87], [-6.478, -1.973, -1.87], [-8.097, -7.831, -0.935], [-8.097, -9.811, -0.935], [-4.858, -7.831, -0.935], [-4.858, -9.811, -0.935], [-4.858, -2.605, -0.935], [-4.858, -4.585, -0.935], [-1.619, -2.605, -0.935], [-1.619, -4.585, -0.935], [-4.858, -5.218, 0.935], [-4.858, -7.198, 0.935], [-1.619, -5.218, 0.935], [-8.097, -7.198, 0.935], [-4.858, -10.444, 0.935], [-1.619, -1.973, 0.935], [-8.097, -10.444, 0.935], [-4.858, -1.973, 0.935], [-6.478, -7.831, 1.87], [-6.478, -9.811, 1.87], [-3.239, -7.831, 1.87], [-3.239, -9.811, 1.87], [-3.239, -2.605, 1.87], [-3.239, -4.585, 1.87], [-6.478, -2.605, 1.87], [-6.478, -4.585, 1.87], [-3.239, -5.218, 3.74], [-3.239, -7.198, 3.74], [-6.478, -5.218, 3.74], [-6.478, -7.198, 3.74], [-3.239, -10.444, 3.74], [-6.478, -1.973, 3.74], [-6.478, -10.444, 3.74], [-3.239, -1.973, 3.74], [-4.864, -7.824, 4.69], [-4.856, -9.806, 4.678], [-8.094, -7.82, 4.679], [-8.097, -9.798, 4.642], [-1.613, -2.622, 4.615], [-1.617, -4.603, 4.713], [-4.863, -2.636, 4.63], [-4.865, -4.616, 4.735], [-4.842, -0.04, 6.45], [-8.093, -5.26, 6.551], [-1.608, -0.0, 6.528], [-4.893, -5.261, 6.594], [-1.549, -1.988, 6.48], [-4.852, -2.026, 6.519], [-8.102, -7.223, 6.591], [-4.898, -7.232, 6.61], [-3.174, -2.696, 7.298], [-6.499, -9.777, 7.392], [-6.471, -2.683, 7.418], [-3.187, -9.841, 7.437], [-3.247, -7.849, 7.506], [-3.238, -4.667, 7.536], [-6.515, -7.813, 7.59], [-6.519, -4.682, 7.673], [-3.059, -1.962, 9.07], [-3.364, -0.017, 9.174], [-6.273, -0.071, 9.221], [-3.243, -5.286, 9.392], [-6.378, -2.134, 9.34], [-3.31, -7.267, 9.402], [-6.565, -7.348, 9.609], [-6.668, -5.143, 9.862], [-4.624, -2.568, 9.994], [-4.823, -10.197, 9.992], [-4.717, -4.508, 10.409], [-8.048, -10.142, 10.482], [-4.803, -8.175, 10.715], [-2.011, -4.319, 10.705], [-1.598, -1.93, 10.792], [-8.235, -7.951, 10.888], [-3.596, -2.096, 11.68], [-3.689, -4.181, 12.416], [-4.8, -0.589, 12.627], [-5.218, -6.468, 12.856], [-6.279, -2.908, 12.772], [-4.178, -10.039, 12.868], [-3.04, -7.766, 13.784], [-2.04, -5.464, 14.521], [-7.379, -9.104, 14.555], [-3.143, -2.12, 14.585], [-6.278, -6.78, 15.422], [-7.264, -3.274, 15.27], [-5.178, -10.315, 15.378], [-6.179, -1.043, 16.225], [-4.104, -8.062, 16.311], [-5.163, -4.572, 16.318], [-8.368, -9.258, 17.198], [-2.989, -5.835, 17.225], [-4.041, -2.355, 17.141], [-1.784, -3.56, 17.896], [-2.929, -0.105, 17.954], [-7.227, -7.057, 18.094], [-0.705, -1.296, 18.794], [-5.026, -8.37, 18.946], [-6.122, -4.801, 18.949], [-3.989, -6.121, 19.877], [-5.011, -2.452, 19.725], [-9.212, -9.64, 19.845], [-2.865, -3.804, 20.405], [-4.218, -0.775, 21.983], [-8.246, -7.349, 20.731]]}}, {"contact_face": "(111)", "contact_strains_percent": [7.0, -4.3], "area_angstrom2": 67.7, "formula": "O66S21Y25Zn59", "electron_barrier_eV": -0.17, "hole_barrier_eV": 2.67, "interface_energy_J_per_m2": -2.38, "rough_electron_barriers_at_the_semiconductors_upper_and_lower_faces_from_the_field_in_its_middle_eV": [0.03, -0.37], "k_mesh": [4, 4, 1], "largest_force_eV_per_angstrom": 0.06, "relaxation_settled": true, "thickest_mixed_layer_angstrom": 1.5, "contact_atoms": 46, "contact_atoms_over_3.6_angstrom_from_the_semiconductors": 29, "structure_from_the_learned_potential": {"lattice_angstrom": [[-6.478, 0.0, 0.0], [-3.239, -10.451, 0.0], [3.131, 1.333, 38.136]], "species": ["Y", "Y", "Y", "Y", "Y", "S", "S", "S", "S", "S", "Y", "Y", "O", "O", "O", "O", "Y", "Y", "Zn", "Y", "O", "O", "O", "Zn", "O", "Zn", "O", "Zn", "Zn", "O", "Zn", "Zn", "Zn", "O", "O", "O", "Zn", "O", "O", "O", "O", "Zn", "Zn", "Zn", "Zn", "Zn", "O", "Zn", "O", "Zn", "O", "Zn", "O", "Zn", "O", "Zn", "O", "Zn", "O", "Zn", "O", "Zn", "O", "Zn", "O", "Zn", "O", "Zn", "O", "Zn", "O", "Zn", "O", "Zn", "O", "Zn", "O", "Zn", "O", "Zn", "O", "Zn", "O", "Zn", "O", "Zn", "O", "Zn", "O", "Zn", "O", "Zn", "O", "Zn", "O", "Zn", "O", "Zn", "O", "Zn", "O", "Zn", "O", "Zn", "O", "Zn", "O", "Zn", "O", "Zn", "Zn", "Zn", "Zn", "O", "O", "O", "O", "Zn", "Zn", "O", "Zn", "O", "O", "Zn", "O", "O", "Zn", "Zn", "O", "Zn", "Zn", "O", "O", "Zn", "Zn", "O", "O", "Y", "Y", "O", "O", "O", "S", "Y", "Y", "Y", "S", "S", "S", "S", "S", "Y", "Y", "Y", "Y", "Y", "S", "S", "S", "S", "S", "Y", "Y", "Y", "Y", "Y", "S", "S", "S", "S", "S"], "cartesian_positions_angstrom": [[-4.836, -6.863, -15.78], [-4.827, -2.816, -15.763], [-8.103, -9.067, -15.768], [-1.567, -4.846, -15.715], [-1.626, -0.62, -15.732], [-5.829, -8.89, -14.347], [-5.805, -0.767, -14.345], [-2.623, -6.96, -14.301], [-2.612, -2.744, -14.259], [-5.866, -4.851, -13.985], [-7.176, -7.296, -12.393], [-7.192, -2.359, -12.324], [-0.778, -0.343, -11.724], [-7.267, -9.261, -11.701], [-5.486, -7.133, -10.901], [-5.359, -2.571, -10.87], [-4.932, -4.92, -10.831], [-5.266, -0.208, -10.71], [-1.818, -4.877, -10.772], [-5.296, -9.519, -10.615], [-1.681, -2.774, -10.448], [-3.405, -0.371, -9.47], [-3.398, -4.573, -9.404], [-6.915, -6.939, -9.388], [-3.407, -9.597, -9.31], [-3.217, -2.468, -9.326], [-6.428, -4.868, -9.256], [-6.612, -2.873, -9.246], [-2.576, -7.834, -9.165], [-6.476, -1.99, -7.563], [-3.239, -5.202, -7.525], [-0.054, 0.018, -7.486], [-3.288, -0.113, -7.477], [-6.435, -7.218, -7.47], [-3.224, -7.187, -7.437], [-3.242, -2.112, -7.414], [-6.437, -5.246, -7.266], [-8.123, -9.845, -6.59], [-4.926, -9.862, -6.585], [-1.628, -4.605, -6.544], [-4.809, -4.598, -6.498], [-4.832, -7.871, -6.556], [-4.88, -2.633, -6.498], [-8.055, -7.855, -6.505], [-1.606, -2.634, -6.492], [-1.628, -5.226, -4.642], [-8.092, -7.205, -4.677], [-4.849, -5.253, -4.622], [-4.858, -7.228, -4.698], [-8.098, -10.435, -4.66], [-4.865, -1.962, -4.678], [-4.862, -10.433, -4.659], [-1.612, -1.965, -4.678], [-3.239, -7.831, -3.74], [-3.239, -9.811, -3.74], [-6.478, -7.831, -3.74], [-6.478, -9.811, -3.74], [-6.478, -2.605, -3.74], [-6.478, -4.585, -3.74], [-3.239, -2.605, -3.74], [-3.239, -4.585, -3.74], [-6.478, -5.218, -1.87], [-6.478, -7.198, -1.87], [-3.239, -5.218, -1.87], [-3.239, -7.198, -1.87], [-6.478, -10.444, -1.87], [-3.239, -1.973, -1.87], [-3.239, -10.444, -1.87], [-6.478, -1.973, -1.87], [-8.097, -7.831, -0.935], [-8.097, -9.811, -0.935], [-4.858, -7.831, -0.935], [-4.858, -9.811, -0.935], [-4.858, -2.605, -0.935], [-4.858, -4.585, -0.935], [-1.619, -2.605, -0.935], [-1.619, -4.585, -0.935], [-4.858, -5.218, 0.935], [-4.858, -7.198, 0.935], [-1.619, -5.218, 0.935], [-8.097, -7.198, 0.935], [-4.858, -10.444, 0.935], [-1.619, -1.973, 0.935], [-8.097, -10.444, 0.935], [-4.858, -1.973, 0.935], [-6.478, -7.831, 1.87], [-6.478, -9.811, 1.87], [-3.239, -7.831, 1.87], [-3.239, -9.811, 1.87], [-3.239, -2.605, 1.87], [-3.239, -4.585, 1.87], [-6.478, -2.605, 1.87], [-6.478, -4.585, 1.87], [-3.239, -5.218, 3.74], [-3.239, -7.198, 3.74], [-6.478, -5.218, 3.74], [-6.478, -7.198, 3.74], [-3.239, -10.444, 3.74], [-6.478, -1.973, 3.74], [-6.478, -10.444, 3.74], [-3.239, -1.973, 3.74], [-4.852, -7.852, 4.61], [-4.86, -9.827, 4.692], [-8.101, -7.849, 4.632], [-8.099, -9.827, 4.705], [-1.617, -2.616, 4.622], [-1.619, -4.592, 4.687], [-4.86, -2.606, 4.646], [-4.86, -4.582, 4.692], [-8.088, -5.262, 6.503], [-4.879, -5.244, 6.525], [-1.631, -0.018, 6.531], [-4.876, -0.001, 6.553], [-4.808, -7.214, 6.497], [-1.623, -1.998, 6.532], [-8.092, -7.235, 6.552], [-4.862, -1.99, 6.583], [-6.426, -7.86, 7.305], [-3.226, -2.685, 7.347], [-3.247, -4.692, 7.466], [-6.498, -2.598, 7.416], [-6.482, -4.602, 7.478], [-6.484, -9.875, 7.488], [-3.242, -7.834, 7.446], [-3.267, -9.865, 7.507], [-6.244, -7.688, 9.277], [-2.896, -4.75, 9.378], [-6.871, -4.6, 9.386], [-3.149, -2.688, 9.371], [-6.452, -9.732, 9.419], [-3.297, -9.835, 9.436], [-3.164, -7.777, 9.492], [-6.568, -2.564, 9.512], [-7.937, -6.86, 9.957], [-4.824, -1.939, 9.979], [-4.865, 0.034, 10.273], [-4.884, -10.199, 10.582], [-4.81, -7.396, 10.873], [-1.82, -1.998, 10.95], [-4.12, -5.403, 11.712], [-4.028, -1.976, 11.93], [-7.339, -3.675, 12.066], [-7.307, -7.703, 12.094], [-7.933, -10.391, 12.498], [-5.241, -3.702, 12.705], [-2.051, -5.386, 12.721], [-6.279, -1.388, 14.327], [-3.192, -7.623, 14.467], [-6.318, -9.899, 14.554], [-3.148, -3.616, 14.585], [-6.38, -5.473, 14.592], [-7.383, -7.712, 15.954], [-4.09, -9.762, 16.017], [-4.127, -1.451, 16.112], [-7.358, -3.431, 16.125], [-4.142, -5.658, 16.148], [-5.13, -3.519, 17.657], [-1.891, -1.38, 17.623], [-8.373, -9.754, 17.598], [-5.192, -7.734, 17.613], [-1.88, -5.602, 17.622], [-2.931, -7.69, 19.167], [-6.144, -5.598, 19.197], [-2.893, -3.485, 19.207], [-6.137, -1.409, 19.177], [-6.16, -9.808, 19.187], [-3.921, -5.594, 20.785], [-7.111, -3.499, 20.786], [-3.93, -1.415, 20.812], [-3.922, -9.793, 20.773], [-7.183, -7.68, 20.768]]}, "structure_relaxed_in_r2scan": {"lattice_angstrom": [[-6.478, 0.0, 0.0], [-3.239, -10.451, 0.0], [3.164, 1.364, 38.262]], "species": ["Y", "Y", "Y", "Y", "Y", "S", "S", "S", "S", "S", "Y", "Y", "O", "O", "O", "O", "Y", "Y", "Zn", "Y", "O", "O", "O", "Zn", "O", "Zn", "O", "Zn", "Zn", "O", "Zn", "Zn", "Zn", "O", "O", "O", "Zn", "O", "O", "O", "O", "Zn", "Zn", "Zn", "Zn", "Zn", "O", "Zn", "O", "Zn", "O", "Zn", "O", "Zn", "O", "Zn", "O", "Zn", "O", "Zn", "O", "Zn", "O", "Zn", "O", "Zn", "O", "Zn", "O", "Zn", "O", "Zn", "O", "Zn", "O", "Zn", "O", "Zn", "O", "Zn", "O", "Zn", "O", "Zn", "O", "Zn", "O", "Zn", "O", "Zn", "O", "Zn", "O", "Zn", "O", "Zn", "O", "Zn", "O", "Zn", "O", "Zn", "O", "Zn", "O", "Zn", "O", "Zn", "O", "Zn", "Zn", "Zn", "Zn", "O", "O", "O", "O", "Zn", "Zn", "O", "Zn", "O", "O", "Zn", "O", "O", "Zn", "Zn", "O", "Zn", "Zn", "O", "O", "Zn", "Zn", "O", "O", "Y", "Y", "O", "O", "O", "S", "Y", "Y", "Y", "S", "S", "S", "S", "S", "Y", "Y", "Y", "Y", "Y", "S", "S", "S", "S", "S", "Y", "Y", "Y", "Y", "Y", "S", "S", "S", "S", "S"], "cartesian_positions_angstrom": [[-4.807, -6.852, -15.753], [-4.8, -2.814, -15.724], [-8.087, -9.051, -15.693], [-1.544, -4.845, -15.677], [-1.59, -0.604, -15.698], [-5.8, -8.875, -14.307], [-5.781, -0.765, -14.291], [-2.607, -6.942, -14.247], [-2.589, -2.722, -14.243], [-5.835, -4.837, -13.931], [-7.136, -7.242, -12.4], [-7.176, -2.409, -12.336], [-0.794, -0.39, -11.695], [-7.262, -9.222, -11.7], [-5.47, -7.108, -10.882], [-5.336, -2.566, -10.876], [-4.89, -4.895, -10.83], [-5.26, -0.197, -10.771], [-1.782, -4.886, -10.656], [-5.292, -9.507, -10.655], [-1.679, -2.799, -10.45], [-3.406, -0.348, -9.485], [-3.397, -4.536, -9.372], [-6.896, -6.894, -9.403], [-3.385, -9.562, -9.342], [-3.196, -2.428, -9.336], [-6.41, -4.839, -9.248], [-6.596, -2.841, -9.27], [-2.567, -7.799, -9.181], [-6.473, -1.965, -7.572], [-3.241, -5.186, -7.519], [-0.054, 0.046, -7.525], [-3.295, -0.092, -7.503], [-6.43, -7.199, -7.47], [-3.221, -7.167, -7.434], [-3.243, -2.085, -7.412], [-6.432, -5.227, -7.277], [-8.126, -9.829, -6.594], [-4.926, -9.854, -6.594], [-1.623, -4.584, -6.535], [-4.812, -4.574, -6.482], [-4.83, -7.863, -6.568], [-4.883, -2.613, -6.507], [-8.051, -7.835, -6.524], [-1.601, -2.613, -6.507], [-1.628, -5.224, -4.653], [-8.092, -7.204, -4.674], [-4.849, -5.252, -4.629], [-4.858, -7.227, -4.69], [-8.098, -10.427, -4.679], [-4.865, -1.954, -4.671], [-4.862, -10.429, -4.677], [-1.611, -1.961, -4.673], [-3.239, -7.831, -3.74], [-3.239, -9.811, -3.74], [-6.478, -7.831, -3.74], [-6.478, -9.811, -3.74], [-6.478, -2.605, -3.74], [-6.478, -4.585, -3.74], [-3.239, -2.605, -3.74], [-3.239, -4.585, -3.74], [-6.478, -5.218, -1.87], [-6.478, -7.198, -1.87], [-3.239, -5.218, -1.87], [-3.239, -7.198, -1.87], [-6.478, -10.444, -1.87], [-3.239, -1.973, -1.87], [-3.239, -10.444, -1.87], [-6.478, -1.973, -1.87], [-8.097, -7.831, -0.935], [-8.097, -9.811, -0.935], [-4.858, -7.831, -0.935], [-4.858, -9.811, -0.935], [-4.858, -2.605, -0.935], [-4.858, -4.585, -0.935], [-1.619, -2.605, -0.935], [-1.619, -4.585, -0.935], [-4.858, -5.218, 0.935], [-4.858, -7.198, 0.935], [-1.619, -5.218, 0.935], [-8.097, -7.198, 0.935], [-4.858, -10.444, 0.935], [-1.619, -1.973, 0.935], [-8.097, -10.444, 0.935], [-4.858, -1.973, 0.935], [-6.478, -7.831, 1.87], [-6.478, -9.811, 1.87], [-3.239, -7.831, 1.87], [-3.239, -9.811, 1.87], [-3.239, -2.605, 1.87], [-3.239, -4.585, 1.87], [-6.478, -2.605, 1.87], [-6.478, -4.585, 1.87], [-3.239, -5.218, 3.74], [-3.239, -7.198, 3.74], [-6.478, -5.218, 3.74], [-6.478, -7.198, 3.74], [-3.239, -10.444, 3.74], [-6.478, -1.973, 3.74], [-6.478, -10.444, 3.74], [-3.239, -1.973, 3.74], [-4.851, -7.847, 4.645], [-4.86, -9.819, 4.688], [-8.104, -7.844, 4.661], [-8.1, -9.822, 4.7], [-1.615, -2.617, 4.647], [-1.614, -4.591, 4.653], [-4.863, -2.598, 4.671], [-4.859, -4.575, 4.646], [-8.06, -5.246, 6.519], [-4.864, -5.232, 6.506], [-1.638, 0.024, 6.574], [-4.887, 0.027, 6.593], [-4.828, -7.213, 6.519], [-1.62, -1.949, 6.511], [-8.131, -7.229, 6.553], [-4.884, -1.955, 6.557], [-6.462, -7.831, 7.364], [-3.235, -2.624, 7.34], [-3.225, -4.609, 7.335], [-6.52, -2.565, 7.453], [-6.464, -4.556, 7.401], [-6.495, -9.853, 7.52], [-3.26, -7.833, 7.517], [-3.27, -9.855, 7.552], [-6.454, -7.67, 9.302], [-3.042, -4.759, 9.304], [-6.033, -4.621, 9.357], [-3.166, -2.681, 9.322], [-6.496, -9.661, 9.502], [-3.376, -9.821, 9.54], [-3.31, -7.815, 9.532], [-6.504, -2.516, 9.465], [-8.088, -6.722, 9.994], [-4.784, -1.909, 10.042], [-4.913, 0.056, 10.369], [-4.976, -10.418, 10.518], [-4.894, -6.942, 10.755], [-1.75, -2.136, 10.85], [-4.068, -5.446, 12.228], [-4.016, -1.999, 11.971], [-7.307, -3.69, 12.195], [-7.28, -7.662, 12.13], [-7.792, -10.407, 12.543], [-5.199, -3.71, 12.81], [-2.006, -5.385, 12.891], [-6.178, -1.314, 14.511], [-3.074, -7.566, 14.773], [-6.243, -9.839, 14.722], [-3.086, -3.543, 14.792], [-6.324, -5.418, 14.816], [-7.26, -7.663, 16.112], [-4.01, -9.721, 16.171], [-4.049, -1.383, 16.281], [-7.299, -3.35, 16.291], [-4.085, -5.577, 16.345], [-5.056, -3.449, 17.835], [-1.829, -1.326, 17.796], [-8.308, -9.699, 17.782], [-5.107, -7.686, 17.797], [-1.804, -5.546, 17.806], [-2.864, -7.624, 19.378], [-6.081, -5.531, 19.407], [-2.818, -3.429, 19.408], [-6.098, -1.385, 19.369], [-6.07, -9.76, 19.356], [-3.865, -5.562, 20.974], [-7.056, -3.45, 20.981], [-3.882, -1.361, 20.991], [-3.864, -9.74, 20.964], [-7.107, -7.64, 20.958]]}}], "notes_on_the_results": {"notes": ["in cells 1 and 2 one or more of the contact's atoms have at least four O neighbours, as in their oxide, which the mixed layer's thickness can miss; the barrier is that of this reacted interface", "in cells 1 and 2 the two interfaces together hold much more O than the semiconductor's formula gives, as the search could add and remove atoms; a real contact with less O to draw on could have another barrier", "at electron barriers under 0.37 eV the Fermi level is inside r²SCAN's own conduction band, whose electrons may hold the barrier up", "in 1 of its 2 cells the two crystals have mixed, so the interface isn't abrupt: the barrier there is that of the mixed layer found, and not of the contact's own crystal and face, and the interface energy includes the heat of that reaction, as far as this thin cell and short search let it go", "the search could add or remove atoms at the chemical potentials given, as if from a reservoir, and the interface energy includes what that gained; had the two crystals been their only source, with pure elements left over, the same cells would give −0.50 J/m², or less if those elements reacted in turn"]}, "run_times": ["structure search with the learned potential PET-MAD, 2 runs (170 to 171 atoms): 753 to 1,048 s each on 16 vCPUs (AMD EPYC).", "r²SCAN relaxation in our DFT code, 2 runs (170 to 171 atoms): 305 to 347 s each on 16 vCPUs (AMD EPYC, Intel Xeon).", "r²SCAN single point in our DFT code (170 atoms): 2,128 s on 16 vCPUs (Intel Xeon).", "r²SCAN single point in our DFT code (171 atoms): 237 s on 16 vCPUs (AMD EPYC)."]}